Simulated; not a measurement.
{"material": "amorphous SiO₂/largely crystalline HfO₂ with an oxide layer of 50% In and 50% Nb, at 10.9×10¹⁴ cations/cm²", "family": "thinner and thicker dipole layers between amorphous silica and largely crystalline hafnia", "design": {"dopant": "Nb", "codopant": "In", "share": 50, "cations": 12}, "added_cations_1e14_per_cm2": {"In": 5.44, "Nb": 5.44}, "method": "Learned potentials made this structure. NEP89 quenched the two films, and PET-MAD relaxed them, and then, with every mass set to 25 u, melted the middle of the stack at 5000 K, held it at 3200 K for 4.5 ps, cooled it to 1400 K in 9 ps and then to 100 K, and relaxed it. r²SCAN at 500 eV (PAW, Γ point, dipole correction) then relaxed it for up to 12 steps, towards 0.12 eV/Å. Atoms tagged 0 stayed where the potentials put them, and those tagged 2 moved as one body. The undoped stacks' and crystalline oxides' values were calculated beforehand in the DFT code, with the same PAW files. A threshold shift is the vacuum step of a blank, which is the same stack with a layer of HfO₂, less this stack's. The blank's layer has as many cations as this one. What HSE06 adds to the blank is taken from a blank with eight. No cell was tested for whether bonds still join the silica to the hafnia.", "check_against_measurements": "At this dose the method failed its check. With La, Al and Y, mean shifts from the blank were 0.37 V off, where predicting no shift gives 0.29, though the three came out in the measured order. From the stack with no layer, which wasn't the check's zero, they were 0.20 V off. The measured values were interpolated or scaled from other doses, and the other elements and quantities are unchecked at this one. No measured shift was compared for In. No measured shift was compared for Nb.", "limits": "There is no silicon channel, gate metal or fixed charge, and the layer was put at the interface by hand. The potentials have no explicit long-range electrostatics. PET-MAD's energies favour large dipoles more than r²SCAN's do, so it probably exaggerates differences between layers. The slab's free faces can set its gap. The melt's height is fixed by an assumed volume for each oxide, which the added thickness mostly repeats.", "note": "This is one small glass. Its step scatters from glass to glass by 0.6 to 1.2 V, depending on the layer, so only the mean of many is a prediction. A state's shares are as the DFT code divides it among the atoms, and another division would give other shares.", "zero_of_the_shifts": "The blank only adds HfO₂ to HfO₂, which should shift nothing, yet its vacuum step lies 0.41 ± 0.05 V from that of the stack with no layer, for an unknown cause. So the zero of these shifts is unsure by about that much, and those from the blank were mostly more negative than the measured ones. This layer's mean shift is negative from the blank and positive from the stack with no layer, so the calculation doesn't show which way it moves a threshold.", "threshold_shift_of_all_cells_V": {"mean": -0.185, "standard_error": 0.071, "cells": 127, "mean_from_the_stack_with_no_layer": 0.226}, "r2SCAN": {"vacuum_step_hafnia_less_silica_eV": -1.921, "slab_gap_eV": 3.29, "highest_filled_state_shares": {"O": 0.96, "Si": 0.0, "Hf": 0.04, "Nb": 0.0, "In": 0.0}, "lowest_empty_state_shares": {"O": 0.48, "Si": 0.01, "Hf": 0.02, "Nb": 0.21, "In": 0.28}, "threshold_shift_V": 0.775, "largest_force_left_eV_per_angstrom": 0.058, "dopants": {"In": {"effective_coordination_number": 4.85, "oxygen_bond_angstrom": 2.122, "share_of_its_oxygens_on_Si": 0.22, "share_of_its_oxygens_on_Hf": 0.39}, "Nb": {"effective_coordination_number": 4.73, "oxygen_bond_angstrom": 1.921, "share_of_its_oxygens_on_Si": 0.15, "share_of_its_oxygens_on_Hf": 0.48}}, "Si_O_Si_bridges": 44, "oxygens_on_one_Si": 8, "O_O_bonds": 0}, "structure_from_the_learned_potentials": {"cell_angstrom": [10.5, 10.5, 31.0], "elements": "O Si Si O O Si Si O O Si O O Si O O O O O Si O O O O O O O O O Si O O Si O O O Si Si O O O Si O O O Si O O Si O O Si Si Si O Si O O O O Si O O Si Si Si O Si Si O O O O O O Hf O Hf Hf O O O O Hf Hf O Hf O O O O O O Hf Hf O O Hf Hf O O Hf O O Hf Hf O O O O Hf Hf O O Hf O O Hf O O O O O Hf O O Hf O Hf O Hf O O O O Hf O O O Hf O O O O Hf O O Nb In O O O O Nb O O In O O In O Nb In O Nb In O O O O O In Nb O Nb O O O O O O", "tags": "011101000001011010001111010101010000000011110111101000111001010111011001112211222121221112221211221122122221111211211122121212111222221211221121111111111111111111111111111111111111", "positions_angstrom": [[0.079, 10.281, 7.786], [7.434, 2.448, 11.92], [7.284, 5.771, 10.238], [0.693, 3.895, 9.971], [1.404, 2.57, 7.583], [6.439, 3.215, 9.2], [5.028, 10.358, 7.151], [2.867, 2.865, 5.472], [10.083, 4.404, 7.806], [9.795, 4.608, 6.195], [2.537, 8.238, 8.555], [7.552, 2.745, 10.31], [1.362, 2.436, 5.961], [8.982, 8.218, 11.561], [4.976, 7.638, 14.315], [9.0, 10.304, 5.627], [7.336, 7.238, 9.606], [5.268, 10.115, 8.73], [1.043, 3.939, 8.382], [8.203, 4.44, 5.843], [8.735, 9.151, 9.164], [6.142, 5.971, 11.417], [0.102, 2.227, 12.602], [0.744, 8.905, 10.299], [4.459, 1.349, 6.847], [0.808, 7.806, 12.812], [0.972, 0.906, 5.571], [4.594, 8.071, 10.526], [0.024, 10.211, 6.149], [3.766, 6.32, 12.378], [4.045, 9.175, 6.618], [4.618, 1.863, 11.279], [6.815, 3.069, 7.627], [0.403, 8.743, 5.628], [2.076, 5.134, 7.988], [9.358, 0.05, 8.839], [3.682, 5.298, 8.209], [0.218, 3.483, 5.434], [10.279, 6.094, 5.745], [7.656, 1.917, 5.508], [4.621, 6.494, 11.006], [0.027, 5.01, 12.294], [8.202, 3.593, 12.812], [5.063, 2.541, 9.819], [0.621, 7.326, 6.368], [3.948, 5.582, 9.812], [5.877, 2.231, 12.284], [5.214, 9.562, 10.271], [6.734, 9.486, 10.848], [2.228, 7.192, 6.157], [0.037, 8.706, 11.764], [4.264, 2.882, 6.318], [7.805, 0.562, 6.372], [8.265, 0.832, 7.918], [9.834, 1.028, 11.776], [4.473, 0.239, 11.094], [6.501, 4.828, 9.216], [6.435, 10.212, 6.368], [4.238, 3.925, 7.576], [4.005, 6.417, 13.985], [4.31, 6.599, 7.456], [0.848, 6.435, 10.192], [3.308, 7.849, 7.166], [10.447, 5.183, 10.693], [1.119, 7.741, 9.239], [9.85, 0.913, 10.138], [7.058, 3.302, 6.056], [7.924, 8.518, 10.369], [2.55, 6.628, 14.769], [5.545, 3.432, 5.439], [0.199, 7.421, 7.952], [8.278, 1.098, 12.207], [1.485, 7.373, 21.425], [9.609, 8.169, 20.792], [4.2, 3.749, 24.04], [0.318, 3.752, 25.515], [7.326, 6.68, 18.817], [3.684, 7.809, 18.535], [5.616, 5.504, 23.557], [3.086, 5.499, 23.752], [2.76, 0.248, 25.563], [9.767, 0.613, 16.886], [6.864, 1.998, 25.14], [2.814, 5.87, 21.451], [8.337, 5.499, 23.752], [6.865, 8.997, 25.141], [6.514, 4.881, 19.203], [10.271, 10.443, 19.693], [10.02, 3.012, 19.151], [8.009, 7.247, 25.564], [5.569, 3.752, 25.512], [5.613, 2.002, 23.555], [3.184, 1.056, 19.72], [1.615, 8.996, 25.142], [6.629, 3.568, 21.328], [9.463, 3.532, 21.748], [1.615, 5.498, 25.143], [4.202, 7.249, 24.042], [9.726, 0.119, 22.007], [7.027, 10.12, 21.704], [1.615, 1.998, 25.14], [0.319, 0.252, 25.514], [3.832, 5.986, 19.695], [9.452, 3.749, 24.04], [9.451, 7.25, 24.041], [0.318, 7.253, 25.517], [0.364, 2.002, 23.557], [3.44, 3.136, 18.928], [2.14, 0.014, 21.112], [0.152, 6.706, 19.617], [8.206, 3.745, 20.032], [3.087, 8.998, 23.752], [1.643, 2.34, 20.31], [1.515, 3.799, 18.771], [8.01, 0.247, 25.563], [3.692, 8.795, 16.738], [8.391, 9.805, 20.255], [1.626, 8.053, 18.841], [2.76, 7.246, 25.565], [3.086, 2.0, 23.751], [8.88, 5.662, 19.873], [8.336, 8.999, 23.752], [4.913, 3.988, 20.063], [2.761, 3.748, 25.566], [1.287, 5.114, 20.33], [9.45, 0.25, 24.039], [9.16, 7.843, 18.218], [6.384, 1.574, 21.657], [5.652, 7.393, 17.828], [4.2, 0.249, 24.04], [5.568, 0.253, 25.513], [0.366, 5.503, 23.558], [8.337, 2.0, 23.751], [5.568, 7.252, 25.516], [0.754, 9.244, 21.483], [0.365, 9.002, 23.556], [9.909, 5.694, 14.974], [4.65, 0.186, 21.918], [6.865, 5.498, 25.142], [5.615, 9.002, 23.558], [4.314, 7.382, 21.943], [8.199, 1.572, 20.569], [8.011, 3.748, 25.565], [10.347, 1.872, 21.078], [8.022, 5.84, 17.098], [0.582, 5.618, 17.866], [9.87, 3.978, 13.739], [1.324, 5.213, 15.887], [3.261, 2.357, 11.962], [0.294, 8.266, 16.151], [8.829, 5.322, 10.458], [5.164, 1.907, 20.133], [9.131, 7.045, 16.247], [1.186, 3.672, 14.363], [6.803, 8.095, 20.333], [2.063, 1.881, 13.528], [9.151, 3.039, 15.372], [3.898, 4.131, 21.783], [3.202, 0.336, 16.389], [5.688, 3.012, 16.808], [5.393, 8.926, 21.405], [1.57, 8.514, 14.518], [3.082, 4.714, 16.964], [4.284, 3.725, 15.937], [5.784, 8.461, 15.974], [3.45, 2.191, 15.287], [7.845, 8.057, 15.525], [0.045, 10.215, 12.391], [7.823, 2.488, 18.026], [2.055, 0.414, 18.118], [0.398, 9.581, 17.859], [6.368, 1.084, 17.572], [7.205, 10.343, 18.681], [9.564, 2.385, 17.089], [0.858, 3.081, 16.984], [4.56, 0.816, 17.969], [4.604, 4.97, 14.551], [4.268, 9.186, 19.826], [6.277, 0.068, 16.052], [2.155, 10.499, 14.61]]}, "structure_after_r2SCAN": {"cell_angstrom": [10.5, 10.5, 31.0], "elements": "O Si Si O O Si Si O O Si O O Si O O O O O Si O O O O O O O O O Si O O Si O O O Si Si O O O Si O O O Si O O Si O O Si Si Si O Si O O O O Si O O Si Si Si O Si Si O O O O O O Hf O Hf Hf O O O O Hf Hf O Hf O O O O O O Hf Hf O O Hf Hf O O Hf O O Hf Hf O O O O Hf Hf O O Hf O O Hf O O O O O Hf O O Hf O Hf O Hf O O O O Hf O O O Hf O O O O Hf O O Nb In O O O O Nb O O In O O In O Nb In O Nb In O O O O O In Nb O Nb O O O O O O", "tags": "011101000001011010001111010101010000000011110111101000111001010111011001112211222121221112221211221122122221111211211122121212111222221211221121111111111111111111111111111111111111", "positions_angstrom": [[0.079, 10.281, 7.786], [7.463, 2.406, 11.889], [7.324, 5.76, 10.209], [0.705, 3.869, 9.963], [1.404, 2.57, 7.583], [6.471, 3.188, 9.193], [5.028, 10.358, 7.151], [2.867, 2.865, 5.472], [10.083, 4.404, 7.806], [9.795, 4.608, 6.195], [2.537, 8.238, 8.555], [7.588, 2.694, 10.283], [1.362, 2.436, 5.961], [9.001, 8.139, 11.535], [5.154, 7.56, 14.088], [9.0, 10.304, 5.627], [7.375, 7.212, 9.544], [5.268, 10.115, 8.73], [1.043, 3.939, 8.382], [8.203, 4.44, 5.843], [8.754, 9.145, 9.162], [6.189, 5.993, 11.386], [0.141, 2.158, 12.53], [0.751, 8.892, 10.299], [4.459, 1.349, 6.847], [0.851, 7.734, 12.769], [0.972, 0.906, 5.571], [4.608, 8.057, 10.484], [0.024, 10.211, 6.149], [3.786, 6.259, 12.284], [4.045, 9.175, 6.618], [4.659, 1.838, 11.23], [6.815, 3.069, 7.627], [0.403, 8.743, 5.628], [2.076, 5.134, 7.988], [9.358, 0.05, 8.839], [3.682, 5.298, 8.209], [0.218, 3.483, 5.434], [10.279, 6.094, 5.745], [7.656, 1.917, 5.508], [4.665, 6.482, 10.946], [0.079, 5.002, 12.24], [8.257, 3.542, 12.761], [5.101, 2.496, 9.776], [0.621, 7.326, 6.368], [3.986, 5.55, 9.791], [5.902, 2.225, 12.254], [5.242, 9.542, 10.257], [6.758, 9.433, 10.834], [2.228, 7.192, 6.157], [0.049, 8.644, 11.758], [4.264, 2.882, 6.318], [7.805, 0.562, 6.372], [8.265, 0.832, 7.918], [9.833, 0.957, 11.762], [4.526, 0.208, 11.114], [6.526, 4.796, 9.228], [6.435, 10.212, 6.368], [4.238, 3.925, 7.576], [4.197, 6.31, 13.848], [4.31, 6.599, 7.456], [0.874, 6.424, 10.162], [3.308, 7.849, 7.166], [10.474, 5.174, 10.65], [1.125, 7.741, 9.229], [9.866, 0.893, 10.133], [7.058, 3.302, 6.056], [7.949, 8.475, 10.346], [2.777, 6.5, 14.685], [5.545, 3.432, 5.439], [0.199, 7.421, 7.952], [8.28, 1.043, 12.193], [1.726, 7.165, 21.145], [9.836, 7.956, 20.52], [4.415, 3.559, 23.713], [0.533, 3.562, 25.188], [7.547, 6.487, 18.508], [3.899, 7.616, 18.22], [5.83, 5.314, 23.23], [3.301, 5.309, 23.425], [2.975, 0.058, 25.236], [9.986, 0.431, 16.626], [7.078, 1.808, 24.814], [3.05, 5.665, 21.151], [8.552, 5.31, 23.426], [7.079, 8.808, 24.814], [6.748, 4.694, 18.895], [10.516, 10.236, 19.42], [10.283, 2.824, 18.9], [8.224, 7.058, 25.238], [5.784, 3.562, 25.186], [5.828, 1.812, 23.228], [3.47, 0.852, 19.483], [1.83, 8.807, 24.815], [6.872, 3.395, 21.044], [9.706, 3.354, 21.467], [1.829, 5.308, 24.816], [4.416, 7.06, 23.715], [9.959, -0.08, 21.699], [7.257, 9.931, 21.405], [1.829, 1.808, 24.814], [0.534, 0.062, 25.187], [4.054, 5.792, 19.384], [9.667, 3.559, 23.714], [9.666, 7.061, 23.714], [0.533, 7.064, 25.19], [0.579, 1.813, 23.23], [3.698, 2.922, 18.676], [2.386, -0.196, 20.841], [0.383, 6.489, 19.356], [8.442, 3.554, 19.742], [3.302, 8.808, 23.426], [1.904, 2.131, 20.055], [1.785, 3.587, 18.525], [8.225, 0.058, 25.236], [3.874, 8.655, 16.452], [8.631, 9.599, 19.968], [1.85, 7.864, 18.583], [2.974, 7.056, 25.238], [3.301, 1.811, 23.425], [9.107, 5.462, 19.553], [8.551, 8.81, 23.426], [5.172, 3.796, 19.765], [2.975, 3.558, 25.239], [1.515, 4.902, 20.079], [9.665, 0.06, 23.712], [9.361, 7.659, 17.959], [6.655, 1.397, 21.357], [5.865, 7.24, 17.53], [4.414, 0.06, 23.713], [5.783, 0.063, 25.186], [0.58, 5.314, 23.231], [8.552, 1.81, 23.424], [5.783, 7.062, 25.189], [0.997, 9.036, 21.17], [0.58, 8.812, 23.23], [10.115, 5.571, 14.819], [4.882, 0.03, 21.562], [7.08, 5.308, 24.815], [5.83, 8.812, 23.231], [4.548, 7.2, 21.62], [8.462, 1.386, 20.304], [8.225, 3.558, 25.238], [10.601, 1.686, 20.825], [8.181, 5.739, 16.763], [0.833, 5.4, 17.638], [9.97, 3.88, 13.619], [1.546, 5.043, 15.687], [3.283, 2.356, 11.839], [0.519, 8.127, 15.946], [8.859, 5.303, 10.431], [5.502, 1.72, 19.778], [9.328, 6.972, 15.978], [1.329, 3.572, 14.18], [7.026, 7.895, 20.046], [2.151, 1.781, 13.404], [9.325, 2.94, 15.253], [4.133, 3.918, 21.475], [3.456, 0.227, 16.142], [5.933, 2.84, 16.563], [5.622, 8.744, 21.085], [1.855, 8.384, 14.371], [3.335, 4.523, 16.729], [4.553, 3.585, 15.682], [6.026, 8.372, 15.715], [3.67, 2.084, 15.038], [8.067, 7.997, 15.23], [0.012, 10.145, 12.397], [8.07, 2.327, 17.828], [2.321, 0.255, 17.892], [0.676, 9.434, 17.606], [6.611, 0.936, 17.333], [7.457, 10.152, 18.4], [9.825, 2.194, 16.896], [1.134, 2.837, 16.756], [4.807, 0.607, 17.71], [4.865, 4.88, 14.334], [4.509, 8.982, 19.503], [6.513, -0.037, 15.792], [2.337, 10.389, 14.412]]}, "run_times": ["melt and quench of 2 cells with the learned potential PET-MAD, 64 runs (180 atoms): 2,372 to 5,645 s each on 4 vCPUs (AMD EPYC, Intel Xeon).", "r²SCAN relaxation, 128 runs (180 atoms): 135 to 1,018 s each on 16 vCPUs (AMD EPYC, Intel Xeon).", "HSE06 single point, 4 runs (180 atoms): 771 to 895 s each on 16 vCPUs (AMD EPYC)."]}